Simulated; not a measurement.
{"material": "amorphous Lu₀.₆Hf₀.₄O₁.₇ on GaN", "family": "amorphous insulators on GaN and silicon carbide", "design": {"channel": "GaN", "host": "Lu", "guest": "Hf", "share": 0.4, "nitrogen": 0}, "what": "one periodic stack of amorphous Lu₀.₆Hf₀.₄O₁.₇ and GaN(0001), with two interfaces", "formula": "Ga120Hf16Lu24H18N120O77", "method": "Quenched from the melt with the learned potential PET-MAD, and partly relaxed in r²SCAN with the channel's inner planes held. The barriers use this stack's line-up, HSE06 edges for the channel, and dielectric-dependent PBE0 edges for the vibrating glass. The channel is two mirrored halves, whose backs are capped with hydrogen and face each other across a gap.", "check_against_measurements": {"summary": "Barriers for holes were compared with 18 photoemission values from three groups, mostly of simple oxides on GaN. A change of insulator within one group's values was 0.63 eV off, against 1.03 eV for predicting no change, but among the metal oxides alone it was hardly better than predicting no change. Barriers for electrons failed the same check (1.6 eV off, no better than no change), and oxynitrides, the interface's own dipole and the other properties are unchecked.", "properties": {"barrier for holes": {"bar": "missed, with an error in a change of 0.63 eV, where 0.5 was allowed and predicting no change gives 1.03", "least_change_taken_as_resolved": "0.65 eV"}}, "failed": {"barrier for electrons": "an error in a change of 1.63 eV, against a bar of 0.50 and 1.60 for predicting no change"}}, "known_limit": "Against 12 measured cases on GaN and SiC, ten of this method's conduction edges were within about 0.8 eV, as often high as low. MgO's was about 3 eV too low, and that of an oxide of Al and Ti 1.5 eV too high. So a change in the barrier for electrons between insulators was no better than predicting none.", "caveats": ["By our own rule, a cell is partly crystallised if its cations' strongest Bragg peak is over half a perfect crystal's. Glassy ones have 0.15 to 0.4 of it, and some lie between.", "The hybrid's gaps of these glasses can miss those of real films by about 2 eV either way. Silica's is 9.9 eV against a measured 8.9 (Afanas'ev and Stesmans, 2000), and MgO's barriers on GaN are 2.3 eV for holes and 0.1 for electrons, against a measured 1.2 and 2.8 (Supardan and colleagues, 2019)."], "quench_ps": 13.8, "partly_crystallised": false, "strongest_bragg_peak_of_the_cations": 0.356, "barriers_ev": {"electrons": 1.562, "holes": 1.292}, "r2scan_gap_at_one_k_point_ev": 2.197, "largest_force_left_ev_angstrom": 0.076, "structure_from_learned_potential": {"lattice_angstrom": [[9.567, 5.524, 0.0], [-9.567, 5.524, 0.0], [0.0, 0.0, 45.009]], "sites_fractional": [["Ga", 0.994, 0.5024, 0.6227], ["Ga", 0.1636, 0.8344, 0.6244], ["Ga", 0.9925, 0.0028, 0.6218], ["Ga", 0.1633, 0.3338, 0.6235], ["Ga", 0.3252, 0.6641, 0.6246], ["Ga", 0.3278, 0.1646, 0.6231], ["Ga", 0.4937, 0.4974, 0.6214], ["Ga", 0.663, 0.8298, 0.6249], ["Ga", 0.4996, 0.9984, 0.6204], ["Ga", 0.6593, 0.335, 0.6219], ["Ga", 0.8326, 0.6695, 0.6236], ["Ga", 0.8263, 0.1736, 0.6251], ["N", 0.1623, 0.6676, 0.6093], ["N", 0.3301, 0.9983, 0.6092], ["N", 0.1627, 0.167, 0.6087], ["N", 0.3272, 0.5008, 0.6092], ["N", 0.4953, 0.8271, 0.6094], ["N", 0.493, 0.3307, 0.6079], ["N", 0.6642, 0.666, 0.6091], ["N", 0.823, 0.003, 0.61], ["N", 0.6641, 0.1704, 0.6083], ["N", 0.8275, 0.5015, 0.6087], ["N", 0.9979, 0.8366, 0.6092], ["N", 0.9962, 0.3351, 0.6098], ["Ga", 0.1666, 0.6671, 0.5659], ["Ga", 0.3324, 0.9996, 0.5657], ["Ga", 0.1666, 0.167, 0.5655], ["Ga", 0.3322, 0.5003, 0.5657], ["Ga", 0.4995, 0.8315, 0.5659], ["Ga", 0.4991, 0.3327, 0.5651], ["Ga", 0.6669, 0.667, 0.5658], ["Ga", 0.8311, 0.0004, 0.5662], ["Ga", 0.6674, 0.1675, 0.5652], ["Ga", 0.8326, 0.5005, 0.5655], ["Ga", 1.0, 0.8335, 0.5658], ["Ga", 0.9994, 0.3332, 0.5661], ["N", 0.0, 0.5, 0.5515], ["N", 0.1667, 0.8333, 0.5515], ["N", 0.0, 0.0, 0.5515], ["N", 0.1667, 0.3333, 0.5515], ["N", 0.3333, 0.6667, 0.5515], ["N", 0.3333, 0.1667, 0.5515], ["N", 0.5, 0.5, 0.5515], ["N", 0.6667, 0.8333, 0.5515], ["N", 0.5, 0.0, 0.5515], ["N", 0.6667, 0.3333, 0.5515], ["N", 0.8333, 0.6667, 0.5515], ["N", 0.8333, 0.1667, 0.5515], ["Ga", 0.0, 0.5, 0.508], ["Ga", 0.1667, 0.8333, 0.508], ["Ga", 0.0, 0.0, 0.508], ["Ga", 0.1667, 0.3333, 0.508], ["Ga", 0.3333, 0.6667, 0.508], ["Ga", 0.3333, 0.1667, 0.508], ["Ga", 0.5, 0.5, 0.508], ["Ga", 0.6667, 0.8333, 0.508], ["Ga", 0.5, 0.0, 0.508], ["Ga", 0.6667, 0.3333, 0.508], ["Ga", 0.8333, 0.6667, 0.508], ["Ga", 0.8333, 0.1667, 0.508], ["N", 0.1667, 0.6667, 0.4938], ["N", 0.3333, 1.0, 0.4938], ["N", 0.1667, 0.1667, 0.4938], ["N", 0.3333, 0.5, 0.4938], ["N", 0.5, 0.8333, 0.4938], ["N", 0.5, 0.3333, 0.4938], ["N", 0.6667, 0.6667, 0.4938], ["N", 0.8333, 1.0, 0.4938], ["N", 0.6667, 0.1667, 0.4938], ["N", 0.8333, 0.5, 0.4938], ["N", 0.0, 0.8333, 0.4938], ["N", 1.0, 0.3333, 0.4938], ["Ga", 0.1667, 0.6667, 0.4503], ["Ga", 0.3333, 1.0, 0.4503], ["Ga", 0.1667, 0.1667, 0.4503], ["Ga", 0.3333, 0.5, 0.4503], ["Ga", 0.5, 0.8333, 0.4503], ["Ga", 0.5, 0.3333, 0.4503], ["Ga", 0.6667, 0.6667, 0.4503], ["Ga", 0.8333, 1.0, 0.4503], ["Ga", 0.6667, 0.1667, 0.4503], ["Ga", 0.8333, 0.5, 0.4503], ["Ga", 0.0, 0.8333, 0.4503], ["Ga", 1.0, 0.3333, 0.4503], ["N", 0.0, 0.5, 0.4361], ["N", 0.1667, 0.8333, 0.4361], ["N", 0.0, 0.0, 0.4361], ["N", 0.1667, 0.3333, 0.4361], ["N", 0.3333, 0.6667, 0.4361], ["N", 0.3333, 0.1667, 0.4361], ["N", 0.5, 0.5, 0.4361], ["N", 0.6667, 0.8333, 0.4361], ["N", 0.5, 0.0, 0.4361], ["N", 0.6667, 0.3333, 0.4361], ["N", 0.8333, 0.6667, 0.4361], ["N", 0.8333, 0.1667, 0.4361], ["Ga", 0.0, 0.5, 0.3926], ["Ga", 0.1667, 0.8333, 0.3926], ["Ga", 0.0, 0.0, 0.3926], ["Ga", 0.1667, 0.3333, 0.3926], ["Ga", 0.3333, 0.6667, 0.3926], ["Ga", 0.3333, 0.1667, 0.3926], ["Ga", 0.5, 0.5, 0.3926], ["Ga", 0.6667, 0.8333, 0.3926], ["Ga", 0.5, 0.0, 0.3926], ["Ga", 0.6667, 0.3333, 0.3926], ["Ga", 0.8333, 0.6667, 0.3926], ["Ga", 0.8333, 0.1667, 0.3926], ["N", 0.1667, 0.6667, 0.3783], ["N", 0.3333, 1.0, 0.3783], ["N", 0.1667, 0.1667, 0.3783], ["N", 0.3333, 0.5, 0.3783], ["N", 0.5, 0.8333, 0.3783], ["N", 0.5, 0.3333, 0.3783], ["N", 0.6667, 0.6667, 0.3783], ["N", 0.8333, 1.0, 0.3783], ["N", 0.6667, 0.1667, 0.3783], ["N", 0.8333, 0.5, 0.3783], ["N", 0.0, 0.8333, 0.3783], ["N", 1.0, 0.3333, 0.3783], ["H", 0.3333, 1.0, 0.3557], ["H", 0.1667, 0.1667, 0.3557], ["H", 0.3333, 0.5, 0.3557], ["H", 0.5, 0.8333, 0.3557], ["H", 0.6667, 0.6667, 0.3557], ["H", 0.6667, 0.1667, 0.3557], ["H", 0.8333, 0.5, 0.3557], ["H", 0.0, 0.8333, 0.3557], ["H", 1.0, 0.3333, 0.3557], ["Ga", 0.0075, 0.5043, 0.0002], ["Ga", 0.1717, 0.838, 0.0], ["Ga", 0.0029, 0.0064, 0.9982], ["Ga", 0.173, 0.335, 0.0004], ["Ga", 0.3372, 0.6705, 0.9994], ["Ga", 0.3353, 0.1667, 0.9994], ["Ga", 0.5041, 0.5033, 0.0004], ["Ga", 0.6726, 0.8356, 0.0014], ["Ga", 0.5036, 0.006, 0.9987], ["Ga", 0.6696, 0.3371, 0.009], ["Ga", 0.8398, 0.6725, 0.0022], ["Ga", 0.8382, 0.1717, 0.9997], ["N", 0.1719, 0.6714, 0.0148], ["N", 0.3389, 0.0039, 0.0144], ["N", 0.1708, 0.1686, 0.0143], ["N", 0.3391, 0.5045, 0.0144], ["N", 0.5045, 0.8386, 0.0132], ["N", 0.5015, 0.3357, 0.0149], ["N", 0.6699, 0.6674, 0.0153], ["N", 0.8355, 0.0042, 0.0144], ["N", 0.67, 0.1697, 0.0148], ["N", 0.8391, 0.5032, 0.0148], ["N", 0.0048, 0.8409, 0.0143], ["N", 0.0055, 0.3365, 0.0142], ["Ga", 0.1681, 0.6679, 0.0577], ["Ga", 0.3341, 0.0004, 0.0574], ["Ga", 0.1667, 0.1665, 0.0574], ["Ga", 0.3338, 0.5008, 0.0576], ["Ga", 0.5001, 0.8338, 0.0571], ["Ga", 0.4976, 0.3333, 0.0587], ["Ga", 0.6666, 0.6667, 0.0582], ["Ga", 0.8343, 0.0005, 0.0576], ["Ga", 0.6668, 0.1643, 0.0586], ["Ga", 0.8364, 0.5023, 0.059], ["Ga", 0.0017, 0.8358, 0.0575], ["Ga", 0.001, 0.3336, 0.0575], ["N", 0.0, 0.5, 0.0719], ["N", 0.1667, 0.8333, 0.0719], ["N", 0.0, 0.0, 0.0719], ["N", 0.1667, 0.3333, 0.0719], ["N", 0.3333, 0.6667, 0.0719], ["N", 0.3333, 0.1667, 0.0719], ["N", 0.5, 0.5, 0.0719], ["N", 0.6667, 0.8333, 0.0719], ["N", 0.5, 0.0, 0.0719], ["N", 0.6667, 0.3333, 0.0719], ["N", 0.8333, 0.6667, 0.0719], ["N", 0.8333, 0.1667, 0.0719], ["Ga", 0.0, 0.5, 0.1154], ["Ga", 0.1667, 0.8333, 0.1154], ["Ga", 0.0, 0.0, 0.1154], ["Ga", 0.1667, 0.3333, 0.1154], ["Ga", 0.3333, 0.6667, 0.1154], ["Ga", 0.3333, 0.1667, 0.1154], ["Ga", 0.5, 0.5, 0.1154], ["Ga", 0.6667, 0.8333, 0.1154], ["Ga", 0.5, 0.0, 0.1154], ["Ga", 0.6667, 0.3333, 0.1154], ["Ga", 0.8333, 0.6667, 0.1154], ["Ga", 0.8333, 0.1667, 0.1154], ["N", 0.1667, 0.6667, 0.1296], ["N", 0.3333, 1.0, 0.1296], ["N", 0.1667, 0.1667, 0.1296], ["N", 0.3333, 0.5, 0.1296], ["N", 0.5, 0.8333, 0.1296], ["N", 0.5, 0.3333, 0.1296], ["N", 0.6667, 0.6667, 0.1296], ["N", 0.8333, 1.0, 0.1296], ["N", 0.6667, 0.1667, 0.1296], ["N", 0.8333, 0.5, 0.1296], ["N", 0.0, 0.8333, 0.1296], ["N", 1.0, 0.3333, 0.1296], ["Ga", 0.1667, 0.6667, 0.1731], ["Ga", 0.3333, 1.0, 0.1731], ["Ga", 0.1667, 0.1667, 0.1731], ["Ga", 0.3333, 0.5, 0.1731], ["Ga", 0.5, 0.8333, 0.1731], ["Ga", 0.5, 0.3333, 0.1731], ["Ga", 0.6667, 0.6667, 0.1731], ["Ga", 0.8333, 1.0, 0.1731], ["Ga", 0.6667, 0.1667, 0.1731], ["Ga", 0.8333, 0.5, 0.1731], ["Ga", 0.0, 0.8333, 0.1731], ["Ga", 1.0, 0.3333, 0.1731], ["N", 0.0, 0.5, 0.1873], ["N", 0.1667, 0.8333, 0.1873], ["N", 0.0, 0.0, 0.1873], ["N", 0.1667, 0.3333, 0.1873], ["N", 0.3333, 0.6667, 0.1873], ["N", 0.3333, 0.1667, 0.1873], ["N", 0.5, 0.5, 0.1873], ["N", 0.6667, 0.8333, 0.1873], ["N", 0.5, 0.0, 0.1873], ["N", 0.6667, 0.3333, 0.1873], ["N", 0.8333, 0.6667, 0.1873], ["N", 0.8333, 0.1667, 0.1873], ["Ga", 0.0, 0.5, 0.2308], ["Ga", 0.1667, 0.8333, 0.2308], ["Ga", 0.0, 0.0, 0.2308], ["Ga", 0.1667, 0.3333, 0.2308], ["Ga", 0.3333, 0.6667, 0.2308], ["Ga", 0.3333, 0.1667, 0.2308], ["Ga", 0.5, 0.5, 0.2308], ["Ga", 0.6667, 0.8333, 0.2308], ["Ga", 0.5, 0.0, 0.2308], ["Ga", 0.6667, 0.3333, 0.2308], ["Ga", 0.8333, 0.6667, 0.2308], ["Ga", 0.8333, 0.1667, 0.2308], ["N", 0.1667, 0.6667, 0.245], ["N", 0.3333, 1.0, 0.245], ["N", 0.1667, 0.1667, 0.245], ["N", 0.3333, 0.5, 0.245], ["N", 0.5, 0.8333, 0.245], ["N", 0.5, 0.3333, 0.245], ["N", 0.6667, 0.6667, 0.245], ["N", 0.8333, 1.0, 0.245], ["N", 0.6667, 0.1667, 0.245], ["N", 0.8333, 0.5, 0.245], ["N", 0.0, 0.8333, 0.245], ["N", 1.0, 0.3333, 0.245], ["H", 0.3333, 1.0, 0.2677], ["H", 0.1667, 0.1667, 0.2677], ["H", 0.3333, 0.5, 0.2677], ["H", 0.5, 0.8333, 0.2677], ["H", 0.6667, 0.6667, 0.2677], ["H", 0.6667, 0.1667, 0.2677], ["H", 0.8333, 0.5, 0.2677], ["H", 0.0, 0.8333, 0.2677], ["H", 1.0, 0.3333, 0.2677], ["Hf", 0.8165, 0.3731, 0.6903], ["Lu", 0.5853, 0.5179, 0.8085], ["Lu", 0.252, 0.7604, 0.8744], ["O", 0.3096, 0.6717, 0.6667], ["Hf", 0.6822, 0.6592, 0.938], ["O", 0.2844, 0.1198, 0.8318], ["Lu", 0.6755, 0.8007, 0.763], ["Lu", 0.0172, 0.7038, 0.9315], ["Hf", 0.9584, 0.7313, 0.8257], ["O", 0.4879, 0.4783, 0.7183], ["O", 0.174, 0.8502, 0.9599], ["O", 0.6396, 0.3718, 0.841], ["O", 0.1618, 0.323, 0.6646], ["O", 0.6591, 0.5956, 0.762], ["O", 0.1031, 0.0654, 0.7151], ["O", 0.7971, 0.3927, 0.9021], ["Lu", 0.4891, 0.135, 0.6857], ["O", 0.9936, 0.0415, 0.9591], ["O", 0.5051, 0.1667, 0.9023], ["O", 0.5175, 0.0234, 0.9576], ["O", 0.829, 0.1879, 0.9595], ["O", 0.6437, 0.797, 0.6664], ["O", 0.3334, 0.1621, 0.6641], ["O", 0.3889, 0.4043, 0.8403], ["Lu", 0.9875, 0.173, 0.6874], ["O", 0.7709, 0.1899, 0.7935], ["Lu", 0.9899, 0.4208, 0.8768], ["O", 0.5344, 0.442, 0.8954], ["Lu", 0.3751, 0.8109, 0.7542], ["O", 0.4478, 0.9891, 0.8348], ["O", 0.8146, 0.5792, 0.7999], ["O", 0.3891, 0.0153, 0.7708], ["O", 0.1523, 0.836, 0.8437], ["Lu", 0.1355, 0.655, 0.6924], ["Lu", 0.1036, 0.0127, 0.8705], ["O", 0.6584, 0.6391, 0.853], ["Hf", 0.5185, 0.8597, 0.821], ["O", 0.9207, 0.9852, 0.895], ["Lu", 0.2491, 0.0137, 0.7369], ["O", 0.1383, 0.8742, 0.9003], ["O", 0.8849, 0.2907, 0.8404], ["Hf", 0.8883, 0.1256, 0.8178], ["O", 0.8381, 0.2162, 0.6673], ["Hf", 0.2313, 0.2573, 0.8056], ["O", 0.2052, 0.358, 0.7292], ["O", 0.0245, 0.3087, 0.9121], ["O", 0.7162, 0.0299, 0.9121], ["Hf", 0.9175, 0.1131, 0.9291], ["O", 0.0291, 0.5264, 0.96], ["O", 0.9118, 0.5586, 0.8514], ["Hf", 0.2808, 0.9574, 0.8096], ["Hf", 0.7995, 0.3765, 0.8112], ["Hf", 0.5794, 0.3876, 0.7423], ["O", 0.8197, 0.6751, 0.9043], ["Hf", 0.4471, 0.5576, 0.8716], ["O", 0.6021, 0.7293, 0.9038], ["Lu", 0.3513, 0.3329, 0.9309], ["O", 0.4115, 0.2141, 0.7227], ["O", 0.1489, 0.8267, 0.6655], ["O", 0.351, 0.1787, 0.9592], ["O", 0.3414, 0.6667, 0.958], ["O", 0.1142, 0.6047, 0.9062], ["Hf", 0.9926, 0.054, 0.7542], ["O", 0.5773, 0.9262, 0.7765], ["Lu", 0.647, 0.6222, 0.6874], ["Lu", 0.6185, 0.1292, 0.7615], ["O", 0.3931, 0.9319, 0.7152], ["O", 0.8419, 0.6698, 0.9615], ["Lu", 0.523, 0.8485, 0.9331], ["O", 0.6618, 0.2367, 0.7201], ["Lu", 0.3207, 0.0106, 0.9279], ["O", 0.3193, 0.4968, 0.9065], ["O", 0.6463, 0.3244, 0.7785], ["O", 0.8497, 0.9603, 0.7876], ["Lu", 0.0003, 0.8645, 0.6877], ["O", 0.5086, 0.7431, 0.7301], ["O", 0.7619, 0.5134, 0.7175], ["O", 0.9781, 0.4646, 0.7852], ["O", 0.5261, 0.4974, 0.959], ["O", 0.1999, 0.3562, 0.9597], ["O", 0.8661, 0.8419, 0.7356], ["O", 0.6747, 0.8119, 0.9604], ["O", 0.9748, 0.5157, 0.6635], ["Lu", 0.1742, 0.5679, 0.8075], ["O", 0.7195, 0.9609, 0.8412], ["Lu", 0.3851, 0.523, 0.7536], ["O", 0.1753, 0.5529, 0.8527], ["Hf", 0.7348, 0.5025, 0.8783], ["O", 0.9187, 0.1671, 0.7329], ["O", 0.0358, 0.2198, 0.7834], ["Lu", 0.3238, 0.3214, 0.6908], ["O", 0.6511, 0.3264, 0.6634], ["O", 0.0715, 0.1685, 0.8375], ["O", 0.3166, 0.7795, 0.8017], ["O", 0.265, 0.1724, 0.8969], ["O", 0.2248, 0.5968, 0.7504], ["Hf", 0.1742, 0.5018, 0.9364], ["Lu", 0.6762, 0.1895, 0.9259], ["O", 0.4829, 0.4798, 0.6618], ["Lu", 0.8982, 0.6712, 0.753], ["O", 0.3869, 0.8735, 0.9073], ["Hf", 0.7533, 0.8463, 0.8717], ["O", 0.9113, 0.8598, 0.8453], ["O", 0.4522, 0.7345, 0.857], ["O", 0.9851, 0.4472, 0.7184], ["O", 0.0843, 0.7813, 0.7241], ["O", 0.5268, 0.6838, 0.7984], ["O", 0.9686, 0.0063, 0.6622], ["O", 0.2413, 0.4399, 0.7916], ["O", 0.4244, 0.3671, 0.7781], ["Hf", 0.0594, 0.3797, 0.7511], ["O", 0.5282, 0.0006, 0.6605], ["Lu", 0.4904, 0.8289, 0.6863], ["Lu", 0.4408, 0.2368, 0.8656], ["O", 0.836, 0.6868, 0.6649], ["O", 0.1758, 0.0883, 0.7754], ["O", 0.0724, 0.8081, 0.7883]]}, "structure_after_r2scan": {"lattice_angstrom": [[9.567, 5.524, 0.0], [-9.567, 5.524, 0.0], [0.0, 0.0, 45.009]], "sites_fractional": [["Ga", 0.9943, 0.5004, 0.6229], ["Ga", 0.1636, 0.8319, 0.6243], ["Ga", 0.9935, 0.0009, 0.6219], ["Ga", 0.1642, 0.3317, 0.6237], ["Ga", 0.3255, 0.6623, 0.624], ["Ga", 0.3292, 0.1628, 0.6227], ["Ga", 0.4948, 0.4962, 0.6219], ["Ga", 0.6639, 0.8282, 0.6244], ["Ga", 0.5006, 0.9966, 0.62], ["Ga", 0.6601, 0.3326, 0.6222], ["Ga", 0.8314, 0.6668, 0.6239], ["Ga", 0.8276, 0.1712, 0.6253], ["N", 0.1622, 0.6654, 0.6092], ["N", 0.3307, 0.9961, 0.609], ["N", 0.1636, 0.1652, 0.6087], ["N", 0.3283, 0.4988, 0.6092], ["N", 0.4958, 0.8253, 0.609], ["N", 0.4944, 0.3299, 0.608], ["N", 0.6644, 0.6641, 0.609], ["N", 0.8245, 0.0016, 0.61], ["N", 0.6655, 0.1688, 0.6082], ["N", 0.828, 0.4997, 0.6089], ["N", 0.9975, 0.8341, 0.6093], ["N", 0.9973, 0.3336, 0.6099], ["Ga", 0.1664, 0.6668, 0.566], ["Ga", 0.3323, 0.9993, 0.5657], ["Ga", 0.1666, 0.1668, 0.5657], ["Ga", 0.3324, 0.5001, 0.5659], ["Ga", 0.4996, 0.8312, 0.5658], ["Ga", 0.4994, 0.3328, 0.5653], ["Ga", 0.6669, 0.6666, 0.5659], ["Ga", 0.8314, 0.0005, 0.5663], ["Ga", 0.6677, 0.1676, 0.5654], ["Ga", 0.8327, 0.5004, 0.5658], ["Ga", 0.9998, 0.8332, 0.566], ["Ga", 0.9996, 0.3332, 0.5663], ["N", 0.0, 0.5, 0.5515], ["N", 0.1667, 0.8333, 0.5515], ["N", 0.0, 0.0, 0.5515], ["N", 0.1667, 0.3333, 0.5515], ["N", 0.3333, 0.6667, 0.5515], ["N", 0.3333, 0.1667, 0.5515], ["N", 0.5, 0.5, 0.5515], ["N", 0.6667, 0.8333, 0.5515], ["N", 0.5, 0.0, 0.5515], ["N", 0.6667, 0.3333, 0.5515], ["N", 0.8333, 0.6667, 0.5515], ["N", 0.8333, 0.1667, 0.5515], ["Ga", 0.0, 0.5, 0.508], ["Ga", 0.1667, 0.8333, 0.508], ["Ga", 0.0, 0.0, 0.508], ["Ga", 0.1667, 0.3333, 0.508], ["Ga", 0.3333, 0.6667, 0.508], ["Ga", 0.3333, 0.1667, 0.508], ["Ga", 0.5, 0.5, 0.508], ["Ga", 0.6667, 0.8333, 0.508], ["Ga", 0.5, 0.0, 0.508], ["Ga", 0.6667, 0.3333, 0.508], ["Ga", 0.8333, 0.6667, 0.508], ["Ga", 0.8333, 0.1667, 0.508], ["N", 0.1667, 0.6667, 0.4938], ["N", 0.3333, 1.0, 0.4938], ["N", 0.1667, 0.1667, 0.4938], ["N", 0.3333, 0.5, 0.4938], ["N", 0.5, 0.8333, 0.4938], ["N", 0.5, 0.3333, 0.4938], ["N", 0.6667, 0.6667, 0.4938], ["N", 0.8333, 1.0, 0.4938], ["N", 0.6667, 0.1667, 0.4938], ["N", 0.8333, 0.5, 0.4938], ["N", 0.0, 0.8333, 0.4938], ["N", 1.0, 0.3333, 0.4938], ["Ga", 0.1667, 0.6667, 0.4503], ["Ga", 0.3333, 1.0, 0.4503], ["Ga", 0.1667, 0.1667, 0.4503], ["Ga", 0.3333, 0.5, 0.4503], ["Ga", 0.5, 0.8333, 0.4503], ["Ga", 0.5, 0.3333, 0.4503], ["Ga", 0.6667, 0.6667, 0.4503], ["Ga", 0.8333, 1.0, 0.4503], ["Ga", 0.6667, 0.1667, 0.4503], ["Ga", 0.8333, 0.5, 0.4503], ["Ga", 0.0, 0.8333, 0.4503], ["Ga", 1.0, 0.3333, 0.4503], ["N", 0.0, 0.5, 0.4361], ["N", 0.1667, 0.8333, 0.4361], ["N", 0.0, 0.0, 0.4361], ["N", 0.1667, 0.3333, 0.4361], ["N", 0.3333, 0.6667, 0.4361], ["N", 0.3333, 0.1667, 0.4361], ["N", 0.5, 0.5, 0.4361], ["N", 0.6667, 0.8333, 0.4361], ["N", 0.5, 0.0, 0.4361], ["N", 0.6667, 0.3333, 0.4361], ["N", 0.8333, 0.6667, 0.4361], ["N", 0.8333, 0.1667, 0.4361], ["Ga", 0.0, 0.5, 0.3926], ["Ga", 0.1667, 0.8333, 0.3926], ["Ga", 0.0, 0.0, 0.3926], ["Ga", 0.1667, 0.3333, 0.3926], ["Ga", 0.3333, 0.6667, 0.3926], ["Ga", 0.3333, 0.1667, 0.3926], ["Ga", 0.5, 0.5, 0.3926], ["Ga", 0.6667, 0.8333, 0.3926], ["Ga", 0.5, 0.0, 0.3926], ["Ga", 0.6667, 0.3333, 0.3926], ["Ga", 0.8333, 0.6667, 0.3926], ["Ga", 0.8333, 0.1667, 0.3926], ["N", 0.1667, 0.6667, 0.3783], ["N", 0.3333, 1.0, 0.3783], ["N", 0.1667, 0.1667, 0.3783], ["N", 0.3333, 0.5, 0.3783], ["N", 0.5, 0.8333, 0.3783], ["N", 0.5, 0.3333, 0.3783], ["N", 0.6667, 0.6667, 0.3783], ["N", 0.8333, 1.0, 0.3783], ["N", 0.6667, 0.1667, 0.3783], ["N", 0.8333, 0.5, 0.3783], ["N", 0.0, 0.8333, 0.3783], ["N", 1.0, 0.3333, 0.3783], ["H", 0.3333, 1.0, 0.3557], ["H", 0.1667, 0.1667, 0.3557], ["H", 0.3333, 0.5, 0.3557], ["H", 0.5, 0.8333, 0.3557], ["H", 0.6667, 0.6667, 0.3557], ["H", 0.6667, 0.1667, 0.3557], ["H", 0.8333, 0.5, 0.3557], ["H", 0.0, 0.8333, 0.3557], ["H", 1.0, 0.3333, 0.3557], ["Ga", 0.0076, 0.5022, 0.0], ["Ga", 0.1707, 0.8353, 0.9993], ["Ga", 0.0024, 0.0039, 0.9981], ["Ga", 0.1728, 0.3327, 0.0003], ["Ga", 0.3368, 0.6682, 0.9991], ["Ga", 0.3352, 0.1641, 0.999], ["Ga", 0.5036, 0.5008, 0.0003], ["Ga", 0.6727, 0.833, 0.0009], ["Ga", 0.503, 0.0035, 0.9984], ["Ga", 0.6693, 0.3355, 0.0085], ["Ga", 0.8391, 0.6697, 0.0014], ["Ga", 0.8383, 0.1698, 0.9998], ["N", 0.1721, 0.6699, 0.0146], ["N", 0.3379, 0.001, 0.0141], ["N", 0.1708, 0.1663, 0.0141], ["N", 0.339, 0.5026, 0.0143], ["N", 0.5048, 0.8364, 0.013], ["N", 0.5009, 0.3335, 0.0148], ["N", 0.67, 0.6652, 0.0151], ["N", 0.8353, 0.002, 0.0143], ["N", 0.6696, 0.168, 0.0146], ["N", 0.8394, 0.5016, 0.0147], ["N", 0.0038, 0.8379, 0.0139], ["N", 0.0059, 0.3348, 0.0143], ["Ga", 0.1681, 0.6679, 0.0574], ["Ga", 0.3338, 0.9999, 0.0572], ["Ga", 0.1667, 0.1662, 0.0572], ["Ga", 0.3337, 0.5007, 0.0575], ["Ga", 0.5002, 0.8335, 0.0569], ["Ga", 0.4975, 0.333, 0.0585], ["Ga", 0.6668, 0.6665, 0.058], ["Ga", 0.8341, 0.0002, 0.0574], ["Ga", 0.6667, 0.1642, 0.0584], ["Ga", 0.8364, 0.5023, 0.0587], ["Ga", 0.0015, 0.8354, 0.0572], ["Ga", 0.0011, 0.3335, 0.0574], ["N", 0.0, 0.5, 0.0719], ["N", 0.1667, 0.8333, 0.0719], ["N", 0.0, 0.0, 0.0719], ["N", 0.1667, 0.3333, 0.0719], ["N", 0.3333, 0.6667, 0.0719], ["N", 0.3333, 0.1667, 0.0719], ["N", 0.5, 0.5, 0.0719], ["N", 0.6667, 0.8333, 0.0719], ["N", 0.5, 0.0, 0.0719], ["N", 0.6667, 0.3333, 0.0719], ["N", 0.8333, 0.6667, 0.0719], ["N", 0.8333, 0.1667, 0.0719], ["Ga", 0.0, 0.5, 0.1154], ["Ga", 0.1667, 0.8333, 0.1154], ["Ga", 0.0, 0.0, 0.1154], ["Ga", 0.1667, 0.3333, 0.1154], ["Ga", 0.3333, 0.6667, 0.1154], ["Ga", 0.3333, 0.1667, 0.1154], ["Ga", 0.5, 0.5, 0.1154], ["Ga", 0.6667, 0.8333, 0.1154], ["Ga", 0.5, 0.0, 0.1154], ["Ga", 0.6667, 0.3333, 0.1154], ["Ga", 0.8333, 0.6667, 0.1154], ["Ga", 0.8333, 0.1667, 0.1154], ["N", 0.1667, 0.6667, 0.1296], ["N", 0.3333, 1.0, 0.1296], ["N", 0.1667, 0.1667, 0.1296], ["N", 0.3333, 0.5, 0.1296], ["N", 0.5, 0.8333, 0.1296], ["N", 0.5, 0.3333, 0.1296], ["N", 0.6667, 0.6667, 0.1296], ["N", 0.8333, 1.0, 0.1296], ["N", 0.6667, 0.1667, 0.1296], ["N", 0.8333, 0.5, 0.1296], ["N", 0.0, 0.8333, 0.1296], ["N", 1.0, 0.3333, 0.1296], ["Ga", 0.1667, 0.6667, 0.1731], ["Ga", 0.3333, 1.0, 0.1731], ["Ga", 0.1667, 0.1667, 0.1731], ["Ga", 0.3333, 0.5, 0.1731], ["Ga", 0.5, 0.8333, 0.1731], ["Ga", 0.5, 0.3333, 0.1731], ["Ga", 0.6667, 0.6667, 0.1731], ["Ga", 0.8333, 1.0, 0.1731], ["Ga", 0.6667, 0.1667, 0.1731], ["Ga", 0.8333, 0.5, 0.1731], ["Ga", 0.0, 0.8333, 0.1731], ["Ga", 1.0, 0.3333, 0.1731], ["N", 0.0, 0.5, 0.1873], ["N", 0.1667, 0.8333, 0.1873], ["N", 0.0, 0.0, 0.1873], ["N", 0.1667, 0.3333, 0.1873], ["N", 0.3333, 0.6667, 0.1873], ["N", 0.3333, 0.1667, 0.1873], ["N", 0.5, 0.5, 0.1873], ["N", 0.6667, 0.8333, 0.1873], ["N", 0.5, 0.0, 0.1873], ["N", 0.6667, 0.3333, 0.1873], ["N", 0.8333, 0.6667, 0.1873], ["N", 0.8333, 0.1667, 0.1873], ["Ga", 0.0, 0.5, 0.2308], ["Ga", 0.1667, 0.8333, 0.2308], ["Ga", 0.0, 0.0, 0.2308], ["Ga", 0.1667, 0.3333, 0.2308], ["Ga", 0.3333, 0.6667, 0.2308], ["Ga", 0.3333, 0.1667, 0.2308], ["Ga", 0.5, 0.5, 0.2308], ["Ga", 0.6667, 0.8333, 0.2308], ["Ga", 0.5, 0.0, 0.2308], ["Ga", 0.6667, 0.3333, 0.2308], ["Ga", 0.8333, 0.6667, 0.2308], ["Ga", 0.8333, 0.1667, 0.2308], ["N", 0.1667, 0.6667, 0.245], ["N", 0.3333, 1.0, 0.245], ["N", 0.1667, 0.1667, 0.245], ["N", 0.3333, 0.5, 0.245], ["N", 0.5, 0.8333, 0.245], ["N", 0.5, 0.3333, 0.245], ["N", 0.6667, 0.6667, 0.245], ["N", 0.8333, 1.0, 0.245], ["N", 0.6667, 0.1667, 0.245], ["N", 0.8333, 0.5, 0.245], ["N", 0.0, 0.8333, 0.245], ["N", 1.0, 0.3333, 0.245], ["H", 0.3333, 1.0, 0.2677], ["H", 0.1667, 0.1667, 0.2677], ["H", 0.3333, 0.5, 0.2677], ["H", 0.5, 0.8333, 0.2677], ["H", 0.6667, 0.6667, 0.2677], ["H", 0.6667, 0.1667, 0.2677], ["H", 0.8333, 0.5, 0.2677], ["H", 0.0, 0.8333, 0.2677], ["H", 1.0, 0.3333, 0.2677], ["Hf", 0.8186, 0.3674, 0.6907], ["Lu", 0.5889, 0.5071, 0.8084], ["Lu", 0.2518, 0.7401, 0.8746], ["O", 0.3104, 0.6682, 0.6659], ["Hf", 0.6773, 0.6508, 0.9373], ["O", 0.2836, 0.1047, 0.8324], ["Lu", 0.6802, 0.7898, 0.7626], ["Lu", 0.0139, 0.6955, 0.9305], ["Hf", 0.9698, 0.7203, 0.8249], ["O", 0.4906, 0.4663, 0.7186], ["O", 0.1702, 0.8428, 0.9591], ["O", 0.6416, 0.3653, 0.841], ["O", 0.1654, 0.3183, 0.6645], ["O", 0.6626, 0.584, 0.7618], ["O", 0.1048, 0.0563, 0.715], ["O", 0.7954, 0.391, 0.9029], ["Lu", 0.4913, 0.1284, 0.6856], ["O", 0.9907, 0.031, 0.9587], ["O", 0.5057, 0.1533, 0.9014], ["O", 0.516, 0.0176, 0.9574], ["O", 0.8301, 0.1831, 0.9598], ["O", 0.6451, 0.7947, 0.6655], ["O", 0.3382, 0.1585, 0.6634], ["O", 0.3877, 0.3919, 0.8401], ["Lu", 0.9917, 0.1694, 0.6881], ["O", 0.7852, 0.1864, 0.7915], ["Lu", 0.9832, 0.4059, 0.8769], ["O", 0.5351, 0.4344, 0.8958], ["Lu", 0.3808, 0.8004, 0.7534], ["O", 0.4672, 0.991, 0.8315], ["O", 0.8194, 0.57, 0.8], ["O", 0.3934, 0.0053, 0.77], ["O", 0.1646, 0.8128, 0.8416], ["Lu", 0.1377, 0.6475, 0.693], ["Lu", 0.1052, 0.0087, 0.8705], ["O", 0.653, 0.6262, 0.8527], ["Hf", 0.5248, 0.8484, 0.8203], ["O", 0.9226, 0.9823, 0.8945], ["Lu", 0.2494, 0.0012, 0.737], ["O", 0.1365, 0.8637, 0.8989], ["O", 0.8739, 0.2702, 0.8413], ["Hf", 0.8892, 0.1129, 0.8177], ["O", 0.8422, 0.2108, 0.6672], ["Hf", 0.2329, 0.2462, 0.8053], ["O", 0.2039, 0.3446, 0.7289], ["O", 0.0237, 0.3005, 0.9124], ["O", 0.7156, 0.0267, 0.9127], ["Hf", 0.9161, 0.1059, 0.9291], ["O", 0.0288, 0.5207, 0.96], ["O", 0.9138, 0.5466, 0.8515], ["Hf", 0.2919, 0.9491, 0.8094], ["Hf", 0.8026, 0.3655, 0.8111], ["Hf", 0.581, 0.3753, 0.7424], ["O", 0.8173, 0.6754, 0.9029], ["Hf", 0.4429, 0.5465, 0.871], ["O", 0.5997, 0.7233, 0.9031], ["Lu", 0.3511, 0.3263, 0.9306], ["O", 0.4114, 0.2029, 0.7226], ["O", 0.1466, 0.8187, 0.6651], ["O", 0.3535, 0.1731, 0.9589], ["O", 0.3414, 0.6617, 0.958], ["O", 0.1095, 0.5922, 0.9061], ["Hf", 0.9956, 0.0444, 0.7542], ["O", 0.5845, 0.9166, 0.7758], ["Lu", 0.6459, 0.623, 0.689], ["Lu", 0.6239, 0.1194, 0.7613], ["O", 0.392, 0.9194, 0.7144], ["O", 0.8363, 0.6584, 0.9606], ["Lu", 0.5242, 0.8443, 0.9328], ["O", 0.6627, 0.2259, 0.7198], ["Lu", 0.318, 0.0017, 0.9268], ["O", 0.3193, 0.4907, 0.9066], ["O", 0.6488, 0.3136, 0.7789], ["O", 0.853, 0.9478, 0.7875], ["Lu", 0.9988, 0.8562, 0.6879], ["O", 0.516, 0.733, 0.7286], ["O", 0.7659, 0.5021, 0.718], ["O", 0.9849, 0.4599, 0.7866], ["O", 0.5237, 0.491, 0.959], ["O", 0.1982, 0.3489, 0.9597], ["O", 0.8669, 0.8309, 0.7347], ["O", 0.6729, 0.8035, 0.9602], ["O", 0.9755, 0.5112, 0.6637], ["Lu", 0.181, 0.5608, 0.8084], ["O", 0.7234, 0.942, 0.8408], ["Lu", 0.3869, 0.5121, 0.7533], ["O", 0.1724, 0.5282, 0.8532], ["Hf", 0.7359, 0.4981, 0.8775], ["O", 0.9192, 0.1563, 0.7335], ["O", 0.0391, 0.2079, 0.7837], ["Lu", 0.3264, 0.3134, 0.6909], ["O", 0.6535, 0.3192, 0.6634], ["O", 0.0712, 0.1546, 0.8373], ["O", 0.3249, 0.7709, 0.8006], ["O", 0.2685, 0.1642, 0.8972], ["O", 0.2286, 0.5875, 0.7486], ["Hf", 0.1743, 0.4956, 0.9365], ["Lu", 0.6765, 0.1865, 0.9263], ["O", 0.4859, 0.4798, 0.6623], ["Lu", 0.9005, 0.6611, 0.7529], ["O", 0.3838, 0.8616, 0.9072], ["Hf", 0.76, 0.8307, 0.8718], ["O", 0.9183, 0.8421, 0.846], ["O", 0.4418, 0.7189, 0.8555], ["O", 0.9873, 0.4345, 0.7183], ["O", 0.0847, 0.7719, 0.7236], ["O", 0.5278, 0.6714, 0.7975], ["O", 0.9723, 0.0026, 0.6623], ["O", 0.2395, 0.4286, 0.7906], ["O", 0.4259, 0.3568, 0.7783], ["Hf", 0.0617, 0.3694, 0.7517], ["O", 0.5292, 0.995, 0.6599], ["Lu", 0.4908, 0.8233, 0.6858], ["Lu", 0.4441, 0.2283, 0.8652], ["O", 0.8305, 0.6802, 0.665], ["O", 0.1802, 0.0812, 0.7752], ["O", 0.0781, 0.8007, 0.7872]]}, "definitions": "The barrier for holes is the channel's valence edge less the insulator's, and that for electrons is the insulator's conduction edge less the channel's. By our own rule, the glass's valence edge passes over one filled level for every 20 anions, which in oxides usually puts it 0.2 to 0.7 eV under the highest, and with nitrogen can put it further. Its conduction edge passes over up to as many empty levels that are spread over fewer than ten atoms.", "run_times": ["r²SCAN and HSE06 on the channel's crystal (4 atoms): 11 s on 16 vCPUs (Intel Xeon).", "melt, quench and vibrations of the glass with PET-MAD, 6 runs (100 atoms): 802 to 2,459 s each on 4 vCPUs (AMD EPYC, Intel Xeon).", "r²SCAN relaxation of the glass in the DFT code, 6 runs (100 atoms): 133 to 965 s each on 16 vCPUs (AMD EPYC, Intel Xeon).", "levels of the glass in the DFT code, once with HSE06 and twice with dielectric-dependent PBE0, 6 runs (100 atoms): 491 to 914 s each on 16 vCPUs (AMD EPYC).", "melt and quench of the insulator on the channel with PET-MAD, 10 runs (285 atoms): 1,176 to 3,725 s each on 16 vCPUs (AMD EPYC, Intel Xeon).", "r²SCAN relaxation of the stack in the DFT code, 10 runs (375 atoms): 430 to 641 s each on 16 vCPUs (AMD EPYC, Intel Xeon)."]}